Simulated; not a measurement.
{"material": "ErS on CdS(0001)", "family": "metallic compounds on III–V and II–VI semiconductors", "design": {"semiconductor": "CdS", "face": "(0001)", "contact": "ErS"}, "name": "ErS on CdS(0001)", "semiconductor": "CdS", "semiconductor_face": "(0001)", "contact": "ErS", "contact_structure": "relaxed from COD 1527342", "contact_space_group": "Fm-3m", "spin": "none, so any magnetic order is left out", "terminating_element": null, "segregated_element": null, "method": "Periodic cells of alternating semiconductor and contact, each with two interfaces and its own orientation of the contact, which takes the strain. The learned potential PET-MAD chose each cell's endings and arrangement. Our DFT code then relaxed all but the semiconductor's middle in r²SCAN (PAW, 480 eV). A barrier joins r²SCAN's Fermi level to the bulk's HSE06 band edges through the electrostatic potential in that middle, with spin–orbit coupling in the valence edge. It is the named face's, and the interface energy is the mean of that face's and the opposite one's. The interface energy is against the bulk semiconductor and the strained contact, whose strain energy is the learned potential's, at the chemical potentials given, which are in the middle of any range that is left free, and against the pure element for any added atoms. That with no reservoir has each cell at the potentials that favour it least, of those that the two crystals allow. A relaxation has settled once its forces are under 0.12 eV/Å and the next step promises under 0.03 eV, or once they are under 0.35 eV/Å and two steps have gained under 0.03 eV.", "check_against_measurements": {"summary": "This method failed its comparison with measurements on such contacts. Against 47 published barriers of cleanly laid contacts on III–V crystals, nearly all pure metals and two on an antimony-covered face, it was 0.30 eV off (root mean square), and 0.19 eV too low on average. The difference between two contacts on one crystal was 0.22 eV off, which is worse than the 0.17 eV of predicting none, though the difference between two semiconductors under one metal did beat that. These compounds, the ordered alloys and interface energies are unchecked. So these values are this method's, and aren't known to be a real contact's.", "properties": {}}, "known_limit": "Where our DFT code holds a lanthanide's 4f shell in the core, it uses pslibrary's PAW files with an added f projector. That projector was set by agreement with VASP, so a repeat in VASP isn't wholly independent.", "notes": ["on this polar face the barrier is rough, as the potential's slope in the semiconductor's middle is followed in a straight line to the face", "the 4f electrons of Er are held in the core, as for a trivalent atom", "every interface is clean and at 0 K; the search lets the outer 3 to 4 Å of each crystal mix, which for a reactive metal can take up most or all of the contact, as that may be only 11 Å thick", "the search is short and can miss the lowest arrangement, and the barriers have no image lowering or band bending", "the k-mesh is shifted to leave out the zone's centre, so states at a band's very edge aren't sampled; a negative barrier means that the Fermi level lies in the band, and its size is rough", "VASP supplied the band edges' small steps from the k-mesh to the true extrema, and the spin–orbit shift", "the learned potential was given Y in place of Er", "the search could add or remove outer atoms, so the element that meets the contact needn't be the one that usually ends this face", "the comparison with measurements above has no II–VI crystal; in a separate one, electron barriers on ZnS, ZnTe and CdTe were nearly 0.4 eV too low"], "caution": "Some of these results are doubtful; see the notes after them.", "electron_barrier_eV": -0.37, "hole_barrier_eV": 2.53, "hse06_band_gap_eV": 2.16, "interface_energy_J_per_m2": -1.27, "interface_energy_with_no_reservoir_J_per_m2": -0.57, "values_are": "means over the cells", "cells_without_a_result": 0, "barrier_standard_error_eV": 0.25, "barrier_standard_error_is": "from these cells' scatter", "chemical_potentials_against_the_elements_eV": {"Cd": -0.81, "S": -0.81, "Er": -3.66}, "cells": [{"contact_face": "(111)", "contact_strains_percent": [-4.4, -4.4], "area_angstrom2": 105.4, "formula": "Cd49Er32S91", "electron_barrier_eV": -0.12, "hole_barrier_eV": 2.28, "interface_energy_J_per_m2": -1.22, "rough_electron_barrier_at_the_opposite_face_eV": -0.59, "k_mesh": [4, 4, 1], "largest_force_eV_per_angstrom": 0.102, "relaxation_settled": true, "thickest_mixed_layer_angstrom": 0.5, "contact_atoms": 68, "contact_atoms_over_3.6_angstrom_from_the_semiconductors": 50, "structure_from_the_learned_potential": {"lattice_angstrom": [[-2.085, 10.835, 0.0], [-8.341, -7.223, 0.0], [-0.916, -4.312, 40.189]], "species": ["Er", "Er", "Er", "Er", "S", "S", "S", "S", "S", "S", "S", "S", "Er", "Er", "Er", "Er", "S", "S", "S", "S", "S", "S", "S", "Er", "Cd", "Cd", "Cd", "Cd", "Cd", "Cd", "S", "S", "S", "S", "S", "S", "S", "Cd", "Cd", "Cd", "Cd", "Cd", "Cd", "Cd", "S", "S", "S", "S", "S", "S", "S", "Cd", "Cd", "Cd", "Cd", "Cd", "Cd", "Cd", "S", "S", "S", "S", "S", "S", "S", "Cd", "Cd", "Cd", "Cd", "Cd", "Cd", "Cd", "S", "S", "S", "S", "S", "S", "S", "Cd", "Cd", "Cd", "Cd", "Cd", "Cd", "Cd", "S", "S", "S", "S", "S", "S", "S", "Cd", "Cd", "Cd", "Cd", "Cd", "Cd", "Cd", "S", "S", "S", "S", "S", "S", "S", "Cd", "Cd", "Cd", "Cd", "Cd", "Cd", "Cd", "Cd", "S", "S", "S", "S", "S", "S", "S", "Er", "Er", "Er", "Er", "Er", "S", "S", "S", "S", "S", "S", "S", "S", "S", "Er", "Er", "Er", "Er", "Er", "Er", "Er", "Er", "Er", "S", "S", "S", "S", "S", "S", "S", "S", "S", "Er", "Er", "Er", "Er", "Er", "Er", "Er", "Er", "Er", "S", "S", "S", "S", "S", "S", "S", "S", "S"], "cartesian_positions_angstrom": [[-7.09, -2.13, -16.962], [-7.713, 3.286, -16.806], [-2.19, -1.216, -16.722], [-3.29, 4.164, -16.102], [-6.345, -4.86, -15.958], [-7.364, 0.579, -15.777], [-2.846, 1.46, -15.638], [-3.669, 6.884, -15.624], [-4.578, -1.74, -15.504], [-10.226, 2.874, -15.499], [-9.171, -2.599, -15.257], [-5.722, 3.742, -14.898], [-8.67, -5.307, -14.824], [-6.151, 6.538, -14.772], [-9.663, 0.333, -14.41], [-5.106, 0.674, -14.327], [-8.457, 2.149, -12.449], [-2.058, -1.222, -12.468], [-6.147, -1.011, -12.305], [-8.286, -4.882, -12.236], [-6.24, 6.217, -12.155], [-1.977, 6.085, -12.188], [-4.129, 2.174, -12.166], [-6.308, 3.572, -11.855], [-2.049, 3.612, -11.463], [-6.32, -3.402, -11.436], [-2.134, 10.692, -11.417], [-4.006, 7.382, -11.33], [-8.201, -0.076, -11.137], [-3.94, -0.249, -11.134], [-6.276, 3.632, -9.129], [-2.112, 3.613, -8.939], [-6.292, -3.607, -8.931], [-10.4, 3.618, -8.916], [-4.189, 7.219, -8.848], [-8.33, 0.01, -8.7], [-4.137, -0.002, -8.708], [-4.217, 2.468, -8.044], [-6.297, 6.007, -8.046], [-8.38, -4.809, -8.033], [-8.307, 2.475, -8.02], [-2.118, 5.992, -8.016], [-6.231, -1.249, -7.993], [-2.007, -1.22, -7.992], [-8.341, -4.816, -5.5], [-2.085, 6.019, -5.5], [-6.256, -1.204, -5.5], [-8.341, 2.408, -5.5], [-2.085, -1.204, -5.5], [-4.17, 2.408, -5.5], [-6.256, 6.019, -5.5], [-6.256, -3.612, -4.666], [-8.341, 0.0, -4.666], [-4.17, 0.0, -4.666], [-6.256, 3.612, -4.666], [0.0, 0.0, -4.666], [-2.085, 3.612, -4.666], [-4.17, 7.223, -4.666], [-6.256, -3.612, -2.112], [-8.341, 0.0, -2.112], [-4.17, 0.0, -2.112], [-6.256, 3.612, -2.112], [0.0, 0.0, -2.112], [-2.085, 3.612, -2.112], [-4.17, 7.223, -2.112], [-8.341, -4.816, -1.277], [-2.085, 6.019, -1.277], [-6.256, -1.204, -1.277], [-8.341, 2.408, -1.277], [-2.085, -1.204, -1.277], [-4.17, 2.408, -1.277], [-6.256, 6.019, -1.277], [-8.341, -4.816, 1.277], [-2.085, 6.019, 1.277], [-6.256, -1.204, 1.277], [-8.341, 2.408, 1.277], [-2.085, -1.204, 1.277], [-4.17, 2.408, 1.277], [-6.256, 6.019, 1.277], [-6.256, -3.612, 2.112], [-8.341, 0.0, 2.112], [-4.17, 0.0, 2.112], [-6.256, 3.612, 2.112], [0.0, 0.0, 2.112], [-2.085, 3.612, 2.112], [-4.17, 7.223, 2.112], [-6.256, -3.612, 4.666], [-8.341, 0.0, 4.666], [-4.17, 0.0, 4.666], [-6.256, 3.612, 4.666], [0.0, 0.0, 4.666], [-2.085, 3.612, 4.666], [-4.17, 7.223, 4.666], [-8.341, -4.816, 5.5], [-2.085, 6.019, 5.5], [-6.256, -1.204, 5.5], [-8.341, 2.408, 5.5], [-2.085, -1.204, 5.5], [-4.17, 2.408, 5.5], [-6.256, 6.019, 5.5], [-2.056, 6.101, 8.013], [-4.234, 2.365, 8.049], [-8.313, 2.397, 8.063], [-6.203, 5.967, 8.066], [-6.217, -1.22, 8.075], [-2.071, -1.219, 8.077], [-8.322, -4.828, 8.193], [-2.178, 3.681, 8.525], [-6.124, -3.604, 8.86], [-4.138, -0.021, 8.852], [-10.395, 3.494, 8.911], [-8.296, 0.002, 8.89], [-4.157, 7.206, 8.909], [-6.268, 3.599, 8.979], [-8.573, -4.624, 11.105], [-2.348, 3.823, 11.166], [-8.345, -0.131, 11.398], [-4.068, 7.21, 11.42], [-6.266, 3.437, 11.498], [-6.253, -3.698, 11.493], [-8.362, -7.109, 11.528], [-4.128, -0.008, 11.51], [-4.141, 2.495, 12.638], [-6.323, -1.184, 12.646], [-2.05, 6.055, 12.652], [-2.081, -1.371, 12.694], [-8.162, 4.672, 12.858], [-2.733, 3.991, 14.612], [-4.656, -2.08, 14.612], [-8.256, -0.957, 14.64], [-3.297, 7.609, 14.672], [-5.506, 1.454, 14.683], [-6.171, 5.13, 14.73], [-1.993, 0.411, 14.689], [-7.5, -4.542, 14.729], [-8.91, 2.776, 14.748], [-4.789, 3.528, 16.348], [-7.569, 1.108, 16.328], [-4.047, -0.081, 16.35], [-1.971, 5.945, 16.381], [-6.808, -2.51, 16.316], [-5.44, 7.137, 16.323], [-1.277, 2.366, 16.317], [-8.218, 4.742, 16.456], [-2.659, 9.61, 16.364], [-4.034, 5.542, 18.046], [-6.837, 3.064, 18.064], [-3.378, 1.931, 18.058], [-9.643, 0.755, 18.033], [-6.106, -0.478, 18.045], [-2.689, -1.685, 18.068], [-8.907, -2.898, 18.022], [-5.437, -4.03, 18.065], [-8.244, -6.463, 18.094], [-5.473, 1.526, 19.852], [-8.223, -0.869, 19.672], [-4.778, -2.095, 19.867], [-2.636, 3.911, 19.781], [-7.528, -4.441, 19.808], [-6.147, 5.131, 19.666], [-1.971, 0.333, 19.786], [-8.916, 2.697, 19.808], [-3.353, 7.582, 19.786], [-4.763, 3.596, 21.355], [-7.55, 1.033, 21.425], [-4.04, -0.071, 21.45], [-1.968, 5.947, 21.313], [-6.899, -2.396, 21.44], [-5.435, 7.068, 21.357], [-1.245, 2.295, 21.425], [-8.186, 4.75, 21.345], [-2.67, 9.612, 21.414]]}, "structure_relaxed_in_r2scan": {"lattice_angstrom": [[-2.085, 10.835, 0.0], [-8.341, -7.223, 0.0], [-0.903, -4.296, 39.901]], "species": ["Er", "Er", "Er", "Er", "S", "S", "S", "S", "S", "S", "S", "S", "Er", "Er", "Er", "Er", "S", "S", "S", "S", "S", "S", "S", "Er", "Cd", "Cd", "Cd", "Cd", "Cd", "Cd", "S", "S", "S", "S", "S", "S", "S", "Cd", "Cd", "Cd", "Cd", "Cd", "Cd", "Cd", "S", "S", "S", "S", "S", "S", "S", "Cd", "Cd", "Cd", "Cd", "Cd", "Cd", "Cd", "S", "S", "S", "S", "S", "S", "S", "Cd", "Cd", "Cd", "Cd", "Cd", "Cd", "Cd", "S", "S", "S", "S", "S", "S", "S", "Cd", "Cd", "Cd", "Cd", "Cd", "Cd", "Cd", "S", "S", "S", "S", "S", "S", "S", "Cd", "Cd", "Cd", "Cd", "Cd", "Cd", "Cd", "S", "S", "S", "S", "S", "S", "S", "Cd", "Cd", "Cd", "Cd", "Cd", "Cd", "Cd", "Cd", "S", "S", "S", "S", "S", "S", "S", "Er", "Er", "Er", "Er", "Er", "S", "S", "S", "S", "S", "S", "S", "S", "S", "Er", "Er", "Er", "Er", "Er", "Er", "Er", "Er", "Er", "S", "S", "S", "S", "S", "S", "S", "S", "S", "Er", "Er", "Er", "Er", "Er", "Er", "Er", "Er", "Er", "S", "S", "S", "S", "S", "S", "S", "S", "S"], "cartesian_positions_angstrom": [[-7.102, -2.142, -16.935], [-7.686, 3.28, -16.767], [-2.174, -1.222, -16.69], [-3.264, 4.152, -16.073], [-6.32, -4.88, -15.869], [-7.353, 0.568, -15.719], [-2.835, 1.471, -15.561], [-3.633, 6.85, -15.564], [-4.531, -1.753, -15.447], [-10.235, 2.868, -15.461], [-9.164, -2.635, -15.233], [-5.694, 3.757, -14.89], [-8.655, -5.303, -14.86], [-6.116, 6.518, -14.812], [-9.653, 0.359, -14.441], [-5.085, 0.64, -14.366], [-8.448, 2.178, -12.468], [-2.075, -1.206, -12.45], [-6.145, -1.012, -12.336], [-8.319, -4.898, -12.284], [-6.236, 6.212, -12.211], [-1.961, 6.122, -12.215], [-4.177, 2.164, -12.184], [-6.312, 3.585, -11.936], [-2.08, 3.619, -11.54], [-6.337, -3.422, -11.51], [-2.13, 10.695, -11.434], [-4.01, 7.382, -11.356], [-8.184, -0.043, -11.175], [-3.98, -0.237, -11.144], [-6.275, 3.632, -9.203], [-2.117, 3.616, -8.978], [-6.296, -3.616, -8.966], [-10.394, 3.614, -8.907], [-4.19, 7.209, -8.851], [-8.319, 0.014, -8.716], [-4.14, -0.006, -8.698], [-4.227, 2.48, -8.068], [-6.307, 5.988, -8.072], [-8.389, -4.801, -8.052], [-8.281, 2.48, -8.038], [-2.106, 5.988, -8.034], [-6.234, -1.269, -8.008], [-2.006, -1.226, -8.006], [-8.341, -4.816, -5.5], [-2.085, 6.019, -5.5], [-6.256, -1.204, -5.5], [-8.341, 2.408, -5.5], [-2.085, -1.204, -5.5], [-4.17, 2.408, -5.5], [-6.256, 6.019, -5.5], [-6.256, -3.612, -4.666], [-8.341, 0.0, -4.666], [-4.17, 0.0, -4.666], [-6.256, 3.612, -4.666], [0.0, 0.0, -4.666], [-2.085, 3.612, -4.666], [-4.17, 7.223, -4.666], [-6.256, -3.612, -2.112], [-8.341, 0.0, -2.112], [-4.17, 0.0, -2.112], [-6.256, 3.612, -2.112], [0.0, 0.0, -2.112], [-2.085, 3.612, -2.112], [-4.17, 7.223, -2.112], [-8.341, -4.816, -1.277], [-2.085, 6.019, -1.277], [-6.256, -1.204, -1.277], [-8.341, 2.408, -1.277], [-2.085, -1.204, -1.277], [-4.17, 2.408, -1.277], [-6.256, 6.019, -1.277], [-8.341, -4.816, 1.277], [-2.085, 6.019, 1.277], [-6.256, -1.204, 1.277], [-8.341, 2.408, 1.277], [-2.085, -1.204, 1.277], [-4.17, 2.408, 1.277], [-6.256, 6.019, 1.277], [-6.256, -3.612, 2.112], [-8.341, 0.0, 2.112], [-4.17, 0.0, 2.112], [-6.256, 3.612, 2.112], [0.0, 0.0, 2.112], [-2.085, 3.612, 2.112], [-4.17, 7.223, 2.112], [-6.256, -3.612, 4.666], [-8.341, 0.0, 4.666], [-4.17, 0.0, 4.666], [-6.256, 3.612, 4.666], [0.0, 0.0, 4.666], [-2.085, 3.612, 4.666], [-4.17, 7.223, 4.666], [-8.341, -4.816, 5.5], [-2.085, 6.019, 5.5], [-6.256, -1.204, 5.5], [-8.341, 2.408, 5.5], [-2.085, -1.204, 5.5], [-4.17, 2.408, 5.5], [-6.256, 6.019, 5.5], [-2.069, 6.06, 8.01], [-4.201, 2.376, 8.056], [-8.354, 2.411, 8.079], [-6.234, 6.005, 8.075], [-6.218, -1.228, 8.077], [-2.06, -1.182, 8.082], [-8.313, -4.839, 8.111], [-2.103, 3.64, 8.671], [-6.21, -3.621, 8.953], [-4.148, -0.017, 8.917], [-10.411, 3.577, 9.036], [-8.312, -0.003, 8.898], [-4.153, 7.229, 8.902], [-6.266, 3.604, 8.942], [-8.617, -4.584, 11.892], [-2.326, 3.812, 11.268], [-8.332, -0.237, 11.393], [-3.981, 7.286, 11.408], [-6.241, 3.439, 11.47], [-6.253, -3.708, 11.556], [-8.402, -7.102, 11.637], [-4.16, 0.015, 11.562], [-4.192, 2.505, 12.687], [-6.325, -1.206, 12.707], [-2.053, 6.095, 12.695], [-2.184, -1.39, 12.802], [-8.104, 4.61, 12.869], [-2.736, 3.986, 14.624], [-4.633, -2.078, 14.609], [-8.25, -0.957, 14.644], [-3.301, 7.606, 14.684], [-5.494, 1.458, 14.709], [-6.174, 5.127, 14.71], [-1.986, 0.402, 14.723], [-7.52, -4.549, 14.667], [-8.896, 2.778, 14.734], [-4.787, 3.53, 16.326], [-7.566, 1.106, 16.294], [-4.048, -0.091, 16.332], [-1.973, 5.936, 16.349], [-6.806, -2.524, 16.284], [-5.449, 7.124, 16.299], [-1.276, 2.362, 16.301], [-8.222, 4.747, 16.387], [-2.644, 9.6, 16.325], [-4.036, 5.535, 17.963], [-6.85, 3.085, 17.97], [-3.378, 1.929, 17.974], [-9.634, 0.742, 17.946], [-6.12, -0.486, 17.944], [-2.671, -1.687, 17.976], [-8.907, -2.894, 17.935], [-5.441, -4.058, 17.966], [-8.232, -6.476, 18.0], [-5.476, 1.523, 19.672], [-8.212, -0.878, 19.529], [-4.784, -2.104, 19.677], [-2.627, 3.91, 19.63], [-7.525, -4.434, 19.645], [-6.148, 5.138, 19.528], [-1.972, 0.337, 19.632], [-8.907, 2.687, 19.66], [-3.35, 7.576, 19.634], [-4.766, 3.591, 21.169], [-7.545, 1.02, 21.25], [-4.056, -0.084, 21.244], [-1.954, 5.944, 21.134], [-6.896, -2.402, 21.263], [-5.434, 7.072, 21.174], [-1.242, 2.282, 21.251], [-8.198, 4.739, 21.15], [-2.672, 9.607, 21.24]]}}, {"contact_face": "(110)", "contact_strains_percent": [-4.2, -6.1], "area_angstrom2": 75.3, "formula": "Cd35Er27S71", "electron_barrier_eV": -0.62, "hole_barrier_eV": 2.78, "interface_energy_J_per_m2": -1.31, "rough_electron_barrier_at_the_opposite_face_eV": 0.38, "k_mesh": [4, 4, 1], "largest_force_eV_per_angstrom": 0.102, "relaxation_settled": true, "thickest_mixed_layer_angstrom": 1.6, "contact_atoms": 55, "contact_atoms_over_3.6_angstrom_from_the_semiconductors": 33, "structure_from_the_learned_potential": {"lattice_angstrom": [[0.0, 7.223, 0.0], [-10.426, -3.612, 0.0], [-4.875, -3.629, 42.639]], "species": ["S", "S", "S", "S", "Er", "Er", "Er", "Er", "S", "S", "S", "S", "S", "S", "Er", "Er", "S", "S", "S", "S", "S", "Cd", "Cd", "Cd", "Cd", "Cd", "S", "S", "S", "S", "S", "Cd", "Cd", "Cd", "Cd", "Cd", "S", "S", "S", "S", "S", "Cd", "Cd", "Cd", "Cd", "Cd", "S", "S", "S", "S", "S", "Cd", "Cd", "Cd", "Cd", "Cd", "S", "S", "S", "S", "S", "Cd", "Cd", "Cd", "Cd", "Cd", "S", "S", "S", "S", "S", "Cd", "Cd", "Cd", "Cd", "Cd", "S", "S", "S", "S", "Cd", "S", "Cd", "Cd", "Cd", "Cd", "S", "S", "S", "S", "S", "Er", "Er", "Er", "Er", "Er", "S", "S", "S", "S", "S", "Er", "Er", "Er", "Er", "S", "S", "S", "S", "Er", "Er", "Er", "Er", "S", "S", "S", "S", "Er", "Er", "Er", "Er", "S", "S", "S", "S", "Er", "Er", "Er", "Er", "S", "S", "S", "S"], "cartesian_positions_angstrom": [[-9.291, -0.558, -18.024], [-3.935, -0.508, -18.034], [-4.048, 3.002, -17.978], [-9.192, 3.041, -17.96], [-6.576, -0.612, -17.37], [-1.357, 6.504, -17.06], [-1.487, 3.061, -16.972], [-6.618, 3.213, -16.959], [-7.866, -2.149, -15.568], [-5.101, 4.974, -15.532], [-0.111, 4.766, -15.462], [-2.957, 4.862, -15.475], [-6.326, 1.143, -15.427], [-1.836, 1.121, -15.346], [-4.012, -0.096, -14.118], [-8.548, 0.026, -14.099], [-4.154, 2.236, -12.437], [-8.376, 2.242, -12.363], [-6.253, -1.024, -12.302], [-10.23, -1.123, -12.254], [-2.323, 6.14, -12.176], [-6.257, 3.62, -11.779], [-2.085, 3.602, -11.677], [-0.027, 7.208, -11.625], [-4.269, 0.137, -10.948], [-8.298, 0.073, -10.958], [-6.254, 3.594, -9.108], [-2.1, 3.599, -9.038], [-10.415, 3.6, -9.006], [-4.169, 0.013, -8.539], [-8.354, -0.0, -8.545], [-1.988, 5.951, -8.063], [-0.119, 2.345, -8.055], [-8.318, 2.524, -8.047], [-4.188, 2.536, -8.042], [-6.259, -1.349, -8.022], [-10.426, -1.204, -5.5], [-6.256, -1.204, -5.5], [-8.341, 2.408, -5.5], [-2.085, 6.019, -5.5], [-4.17, 2.408, -5.5], [-8.341, 0.0, -4.666], [-4.17, 0.0, -4.666], [-6.256, 3.612, -4.666], [0.0, 0.0, -4.666], [-2.085, 3.612, -4.666], [-8.341, 0.0, -2.112], [-4.17, 0.0, -2.112], [-6.256, 3.612, -2.112], [0.0, 0.0, -2.112], [-2.085, 3.612, -2.112], [-10.426, -1.204, -1.277], [-6.256, -1.204, -1.277], [-8.341, 2.408, -1.277], [-2.085, 6.019, -1.277], [-4.17, 2.408, -1.277], [-10.426, -1.204, 1.277], [-6.256, -1.204, 1.277], [-8.341, 2.408, 1.277], [-2.085, 6.019, 1.277], [-4.17, 2.408, 1.277], [-8.341, 0.0, 2.112], [-4.17, 0.0, 2.112], [-6.256, 3.612, 2.112], [0.0, 0.0, 2.112], [-2.085, 3.612, 2.112], [-8.341, 0.0, 4.666], [-4.17, 0.0, 4.666], [-6.256, 3.612, 4.666], [0.0, 0.0, 4.666], [-2.085, 3.612, 4.666], [-10.426, -1.204, 5.5], [-6.256, -1.204, 5.5], [-8.341, 2.408, 5.5], [-2.085, 6.019, 5.5], [-4.17, 2.408, 5.5], [-4.128, 2.413, 8.061], [-8.37, 2.411, 8.062], [-0.003, 2.386, 8.091], [-2.065, 5.999, 8.092], [-6.25, 3.578, 8.723], [-6.248, -1.191, 8.105], [-8.361, 0.012, 8.804], [-4.136, 0.013, 8.798], [-0.006, -0.005, 8.891], [-2.063, 3.606, 8.886], [-6.252, 3.433, 11.317], [-8.406, 0.107, 11.427], [-4.096, 0.111, 11.418], [-0.022, -0.023, 11.51], [-2.047, 3.581, 11.502], [-6.247, -1.291, 12.37], [-2.188, 5.994, 12.792], [-10.318, -1.224, 12.804], [-8.342, 2.475, 12.81], [-4.156, 2.475, 12.807], [-7.977, -2.37, 14.139], [-4.501, 4.854, 14.121], [-6.253, 1.222, 14.222], [-1.769, 1.187, 14.391], [-0.328, 4.797, 14.395], [-6.27, 3.192, 16.14], [-6.276, -0.608, 16.263], [-1.036, 6.64, 16.445], [-1.083, 3.028, 16.444], [-3.692, 2.996, 16.724], [-8.851, 3.008, 16.719], [-8.886, -0.567, 16.732], [-3.66, -0.558, 16.736], [-8.874, 1.224, 18.693], [-3.667, 4.832, 18.674], [-8.868, -2.39, 18.682], [-3.663, 1.222, 18.708], [-1.058, 4.833, 18.547], [-6.268, 4.841, 18.458], [-1.055, 1.22, 18.557], [-6.269, 1.252, 18.416], [-1.055, 6.627, 20.685], [-6.269, -0.573, 20.618], [-1.055, 3.028, 20.684], [-6.27, 3.032, 20.63], [-3.666, -0.592, 20.719], [-8.872, -0.568, 20.705], [-3.666, 3.038, 20.715], [-8.872, 3.02, 20.715], [-3.672, 1.228, 22.746], [-8.868, 1.214, 22.769], [-3.676, 4.825, 22.763], [-8.868, -2.374, 22.702], [-6.274, 1.231, 22.828], [-1.058, 4.82, 22.913], [-6.271, 4.844, 22.779], [-1.06, 1.202, 22.856]]}, "structure_relaxed_in_r2scan": {"lattice_angstrom": [[0.0, 7.223, 0.0], [-10.426, -3.612, 0.0], [-4.874, -3.628, 42.293]], "species": ["S", "S", "S", "S", "Er", "Er", "Er", "Er", "S", "S", "S", "S", "S", "S", "Er", "Er", "S", "S", "S", "S", "S", "Cd", "Cd", "Cd", "Cd", "Cd", "S", "S", "S", "S", "S", "Cd", "Cd", "Cd", "Cd", "Cd", "S", "S", "S", "S", "S", "Cd", "Cd", "Cd", "Cd", "Cd", "S", "S", "S", "S", "S", "Cd", "Cd", "Cd", "Cd", "Cd", "S", "S", "S", "S", "S", "Cd", "Cd", "Cd", "Cd", "Cd", "S", "S", "S", "S", "S", "Cd", "Cd", "Cd", "Cd", "Cd", "S", "S", "S", "S", "Cd", "S", "Cd", "Cd", "Cd", "Cd", "S", "S", "S", "S", "S", "Er", "Er", "Er", "Er", "Er", "S", "S", "S", "S", "S", "Er", "Er", "Er", "Er", "S", "S", "S", "S", "Er", "Er", "Er", "Er", "S", "S", "S", "S", "Er", "Er", "Er", "Er", "S", "S", "S", "S", "Er", "Er", "Er", "Er", "S", "S", "S", "S"], "cartesian_positions_angstrom": [[-9.261, -0.557, -17.889], [-3.956, -0.507, -17.876], [-4.051, 2.998, -17.838], [-9.178, 3.031, -17.822], [-6.576, -0.63, -17.261], [-1.354, 6.496, -17.019], [-1.47, 3.076, -16.967], [-6.609, 3.23, -16.898], [-7.872, -2.155, -15.474], [-5.084, 4.951, -15.446], [-0.123, 4.76, -15.409], [-2.936, 4.852, -15.43], [-6.338, 1.154, -15.368], [-1.831, 1.138, -15.339], [-3.977, -0.07, -14.219], [-8.565, 0.029, -14.13], [-4.148, 2.214, -12.47], [-8.373, 2.221, -12.365], [-6.256, -1.031, -12.312], [-10.214, -1.118, -12.267], [-2.33, 6.148, -12.223], [-6.248, 3.618, -11.865], [-2.086, 3.607, -11.768], [-0.027, 7.204, -11.696], [-4.276, 0.106, -11.0], [-8.27, 0.045, -10.98], [-6.253, 3.601, -9.119], [-2.104, 3.603, -9.065], [-10.415, 3.602, -9.026], [-4.167, 0.013, -8.567], [-8.357, -0.001, -8.551], [-1.988, 5.953, -8.09], [-0.126, 2.349, -8.082], [-8.314, 2.524, -8.073], [-4.189, 2.532, -8.069], [-6.254, -1.339, -8.039], [-10.426, -1.204, -5.5], [-6.256, -1.204, -5.5], [-8.341, 2.408, -5.5], [-2.085, 6.019, -5.5], [-4.17, 2.408, -5.5], [-8.341, 0.0, -4.666], [-4.17, 0.0, -4.666], [-6.256, 3.612, -4.666], [0.0, 0.0, -4.666], [-2.085, 3.612, -4.666], [-8.341, 0.0, -2.112], [-4.17, 0.0, -2.112], [-6.256, 3.612, -2.112], [0.0, 0.0, -2.112], [-2.085, 3.612, -2.112], [-10.426, -1.204, -1.277], [-6.256, -1.204, -1.277], [-8.341, 2.408, -1.277], [-2.085, 6.019, -1.277], [-4.17, 2.408, -1.277], [-10.426, -1.204, 1.277], [-6.256, -1.204, 1.277], [-8.341, 2.408, 1.277], [-2.085, 6.019, 1.277], [-4.17, 2.408, 1.277], [-8.341, 0.0, 2.112], [-4.17, 0.0, 2.112], [-6.256, 3.612, 2.112], [0.0, 0.0, 2.112], [-2.085, 3.612, 2.112], [-8.341, 0.0, 4.666], [-4.17, 0.0, 4.666], [-6.256, 3.612, 4.666], [0.0, 0.0, 4.666], [-2.085, 3.612, 4.666], [-10.426, -1.204, 5.5], [-6.256, -1.204, 5.5], [-8.341, 2.408, 5.5], [-2.085, 6.019, 5.5], [-4.17, 2.408, 5.5], [-4.134, 2.407, 8.054], [-8.367, 2.405, 8.057], [-0.004, 2.384, 8.086], [-2.067, 5.996, 8.086], [-6.25, 3.567, 8.808], [-6.252, -1.201, 8.1], [-8.363, 0.006, 8.884], [-4.138, 0.006, 8.875], [-0.004, -0.011, 8.963], [-2.068, 3.598, 8.957], [-6.24, 3.471, 11.372], [-8.39, 0.109, 11.471], [-4.105, 0.114, 11.458], [-0.014, -0.015, 11.543], [-2.043, 3.584, 11.534], [-6.239, -1.268, 12.461], [-2.178, 6.002, 12.831], [-10.322, -1.212, 12.849], [-8.319, 2.492, 12.852], [-4.151, 2.479, 12.872], [-8.01, -2.376, 14.1], [-4.451, 4.85, 14.078], [-6.252, 1.235, 14.245], [-1.747, 1.172, 14.386], [-0.356, 4.779, 14.397], [-6.276, 3.245, 16.165], [-6.28, -0.516, 16.369], [-1.036, 6.624, 16.446], [-1.085, 3.016, 16.45], [-3.699, 2.99, 16.69], [-8.852, 3.007, 16.691], [-8.891, -0.581, 16.706], [-3.661, -0.567, 16.703], [-8.882, 1.217, 18.63], [-3.677, 4.828, 18.594], [-8.868, -2.394, 18.619], [-3.674, 1.215, 18.642], [-1.066, 4.826, 18.477], [-6.271, 4.856, 18.433], [-1.06, 1.209, 18.485], [-6.278, 1.29, 18.378], [-1.057, 6.625, 20.564], [-6.271, -0.569, 20.53], [-1.06, 3.018, 20.564], [-6.275, 3.029, 20.551], [-3.663, -0.608, 20.601], [-8.877, -0.573, 20.589], [-3.672, 3.042, 20.592], [-8.876, 3.018, 20.6], [-3.667, 1.228, 22.579], [-8.873, 1.217, 22.607], [-3.68, 4.82, 22.606], [-8.872, -2.375, 22.551], [-6.276, 1.219, 22.76], [-1.059, 4.799, 22.777], [-6.274, 4.843, 22.718], [-1.058, 1.205, 22.727]]}}], "notes_on_the_results": {"notes": ["at electron barriers under 0.18 eV the Fermi level is inside r²SCAN's own conduction band, whose electrons may hold the barrier up", "in 1 of its 2 cells the two crystals have mixed, so the interface isn't abrupt: the barrier there is that of the mixed layer found, and not of the contact's own crystal and face, and the interface energy includes the heat of that reaction, as far as this thin cell and short search let it go", "the search could add or remove atoms at the chemical potentials given, as if from a reservoir, and the interface energy includes what that gained; had the two crystals been their only source, with pure elements left over, the same cells would give −0.57 J/m², or less if those elements reacted in turn", "the calculated gap is 0.2 to 0.4 eV narrower than the measured one"]}, "run_times": ["structure search with the learned potential PET-MAD, 5 runs (77 to 172 atoms): 565 to 1,234 s each on 16 vCPUs (AMD EPYC).", "r²SCAN relaxation in our DFT code, 2 runs (133 to 172 atoms): 264 to 732 s each on 16 vCPUs (Intel Xeon).", "r²SCAN single point in our DFT code (172 atoms): 890 s on 60 vCPUs (Intel Xeon).", "r²SCAN single point in our DFT code (133 atoms): 290 s on 16 vCPUs (AMD EPYC)."]}